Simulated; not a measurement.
{"fragment": "Ti(CH3NCH2)(N(CH3)2)3", "formula": "TiC8H23N4", "face": "Ti₅Si₃(0001)", "about": "Part of a network of reactions for the thermal atomic layer deposition of Ti5Si3 on itself. The slab was cut from the crystal at rev-vdW-DF2's lattice (a = 7.444, c = 5.105 Å), and is 7.7 Å thick, with its lowest 53% of atoms held and Si and Ti outermost. In rev-vdW-DF2 it had the lowest surface energy of 13 endings of 3 low-index faces that aren't polar, each in its smallest cell, at chemical potentials midway between those of the film's equilibria with its two neighbouring solids. It's a magnet in rev-vdW-DF2, with up to 0.3 μB on an atom, and the learned potentials that proposed its structures take no spin. In rev-vdW-DF2's tests of this slab with Cl, CO and an adatom, a finer k-mesh than the energies' moved an energy of adsorption by up to 0.005 eV (0.2%), and more held layers by 0.08 eV (3.8%), where the percentages are of those energies' mean size. The moments lie in the slab's held underside, and the calculated crystal has none. They vary by a few μB a cell with the method and the k-mesh, at little cost in energy. r²SCAN+rVV10 would make the clean slab a stronger magnet, and 10 meV an atom lower than without spin, but that state isn't used.", "method": "Plane-wave PAW DFT. rev-vdW-DF2 made the structures and vibrations, from starts that learned potentials proposed, and r²SCAN+rVV10, optB88-vdW and RPBE are single points on those structures. optB88-vdW is close kin to rev-vdW-DF2, so their agreement shows little, and RPBE has no dispersion, so it binds large fragments too weakly. A star marks what is adsorbed. Each fragment is alone in its cell on a clean face, where a film that grows is crowded and rough. Energies are electronic, with no zero-point energy unless they say so. The slab is Ti54Si36, with its lowest 48 atoms held, in a cell of 1.44 nm² by 27.5 Å, with a dipole correction. Its k-mesh is 2×2 shifted for structures and 2×2 shifted for energies, which are extrapolated from a Gaussian smearing of 0.2 eV. Each energy had a search for lower electronic states. rev-vdW-DF2's also tested for a magnet, and the other methods have spin only where it found one. Free molecules and solids were relaxed in rev-vdW-DF2 too, in cells and meshes of their own, and each method has one cutoff for them and the slab. Atoms count as bonded within 1.22 times the sum of their covalent radii plus 0.1 Å, and hollows of different stacking aren't told apart. Wavenumbers are with the slab held still, so by the reduced mass the stretch of a bond to one of its atoms is too low, by up to about half where that atom is much the lighter.", "search": "The learned potential PET-MAD relaxed 112 starts, which were made by docking it at random sites. It then tried 96 changes to the lowest. Another learned potential relaxed 144 more starts. DFT relaxed 4 of the proposed structures.", "known_errors": ["Against 9 binding energies of H, O and small molecules on Ru, Rh and Ir, derived from measurements, the mean absolute error was 0.33 eV (29% of the mean size) in rev-vdW-DF2, 0.49 (43%) in r²SCAN+rVV10, 0.33 (29%) in optB88-vdW and 0.29 (25%) in RPBE. In rev-vdW-DF2, all of them were too strong. RPBE's error is mostly that of NH₃ and two alkanes, which it binds too weakly or not at all. In rev-vdW-DF2, 7 differences between them of over 0.2 eV (0.61 on average) were 25% off, and 100% had the right sign. So rev-vdW-DF2 missed our pass mark (0.2 eV and 25%, with differences under 50% off and 85% right in sign). Trends between faces are barely tested. No measured case had a halogen, a precursor or a large ligand, or was on Mo or a compound.", "In all 26 whole reactions that were checked against tabulated enthalpies (of metal halides, carbonyls and RuO₄), all four methods put the way from the gaseous precursor to the film too far uphill, by a mean 1.6 to 1.9 eV a molecule (47% to 57% of the mean size). Their spread doesn't show this error, and how it's shared among the steps is unknown.", "A random 75 early fragments were searched again, about three times as hard and from another seed. In rev-vdW-DF2 that found a state over 0.1 eV lower (3% of a mean formation energy) in 6 of them, by at most 0.8 eV. The larger ones among them had had about 50 to 65 starts on PET-MAD, where later ones have 112."], "first_starts_that_became_something_else_on_PET-MAD": {"Ti(N(CH3)2)3* + CH3NCH2*": 11, "Ti(CH3NCH2)(N(CH3)2)2* + N(CH3)2*": 10, "Ti(N(CH3)2)3(CH3NCH)* + H*": 2, "Ti(N(CH3)2)2* + N(CH3)2* + CH3NCH2*": 1, "others": 1}, "formation_energy_eV": {"reaction": "Ti(solid) + 8 CH4(g) + 4 NH3(g) → Ti(CH3NCH2)(N(CH3)2)3* + 10.5 H2(g)", "rev-vdW-DF2": 2.76, "r²SCAN+rVV10": 3.41, "optB88-vdW": 2.39, "RPBE": 7.5, "range": "5.11 eV, 127% of their mean size (1.02 eV without RPBE)", "signs": "agree"}, "in_rev-vdW-DF2": {"bonded": "Ti to 1 Si and 1 Ti; C to 3 Ti; H to 1 Ti; N to 1 Ti (×2)", "bonds_to_the_slab_Å": {"Ti1–Si(s)": [2.86], "Ti1–Ti(s)": [3.25], "C2–Ti(s)": [2.28, 2.35, 2.45], "H3–Ti(s)": [2.06], "N5–Ti(s)": [2.07], "N14–Ti(s)": [2.15]}, "own_bonds_Å": {"Ti1–N5": 2.19, "C2–N5": 1.46, "N5–C6": 1.47, "Ti1–N14": 2.21, "C10–N14": 1.48, "N14–C15": 1.48, "Ti1–N23": 1.95, "C19–N23": 1.44, "N23–C24": 1.46, "Ti1–N32": 1.94, "C28–N32": 1.45, "N32–C33": 1.45}, "bader_charge_e": -0.8, "bader_charges_e": {"Ti1": 1.86, "C2": -0.19, "N5": -1.15, "C6": 0.3, "C10": 0.29, "N14": -1.16, "C15": 0.28, "C19": 0.29, "N23": -1.1, "C24": 0.32, "C28": 0.34, "N32": -1.06, "C33": 0.34}, "work_function_eV": {"clean": 4.54, "with_it": 3.48}, "d_band_centre_of_the_bonded_atoms_when_clean_eV": 0.95, "moment_of_the_cell_μB": {"clean": 1.9, "with_it": 2.64}, "largest_move_of_a_slab_atom_Å": 0.38, "wavenumbers_cm-1": "50 64 74 85 109 113 137 150 156 176 179 186 189 193 212 221 226 232 249 257 262 266 274 290 307 322 332 356 374 381 390 395 417 478 483 546 554 567 674 831 869 927 937 999 1025 1028 1031 1036 1054 1058 1073 1086 1088 1099 1103 1107 1111 1131 1164 1184 1213 1215 1217 1316 1336 1373 1379 1384 1394 1395 1398 1406 1415 1419 1423 1425 1426 1432 1439 1440 1442 1447 1451 1463 1468 2544 2622 2665 2851 2858 2863 2875 2881 2883 2894 2895 2901 2906 2924 2931 2947 2950 2998 3003 3022 3030 3039 3065", "poses_and_their_eV_above_it_on_the_structures_mesh": [["Ti to 1 Si and 1 Ti; C to 3 Ti; H to 1 Ti; N to 1 Ti (×2)", 0.0], ["Ti to 1 Si and 1 Ti; C to 3 Ti; H to 1 Ti; N to 1 Ti (×2)", 0.05]], "structure_Å": "Ti1 0.00 0.00 2.35; C2 -1.27 -2.87 1.39; H3 -2.25 -2.41 1.74; H4 -1.30 -3.90 1.85; N5 -0.12 -2.14 1.93; C6 0.71 -2.93 2.85; H7 1.76 -2.63 2.77; H8 0.37 -2.81 3.89; H9 0.67 -4.00 2.58; C10 -0.55 2.94 3.06; H11 0.46 3.18 2.73; H12 -0.52 2.65 4.13; H13 -1.15 3.87 2.99; N14 -1.16 1.88 2.23; C15 -2.51 1.63 2.80; H16 -3.02 0.81 2.27; H17 -2.44 1.38 3.87; H18 -3.15 2.53 2.70; C19 2.66 1.54 2.63; H20 2.18 2.27 1.96; H21 3.59 1.12 2.14; H22 3.03 2.10 3.51; N23 1.77 0.48 3.01; C24 2.47 -0.38 3.96; H25 3.32 -0.90 3.46; H26 2.90 0.22 4.79; H27 1.81 -1.14 4.40; C28 -1.92 -1.23 4.28; H29 -2.65 -0.74 4.96; H30 -1.66 -2.21 4.74; H31 -2.44 -1.42 3.34; N32 -0.75 -0.39 4.09; C33 -0.33 0.18 5.36; H34 0.54 0.84 5.23; H35 -1.14 0.77 5.83; H36 -0.06 -0.61 6.09; Ti(s) 0.27 -2.11 -0.11; Si(s) -1.30 -0.10 -0.19; Ti(s) -1.27 -4.74 -0.19; Ti(s) -2.82 -2.13 -0.22; Ti(s) -1.26 2.45 0.16"}, "doubts": ["Some of these results are doubtful; see the notes after them."], "notes_on_the_results": {"doubts": ["It has no spin in r²SCAN+rVV10, which would make the slab a stronger magnet. Its energy includes rev-vdW-DF2's change with spin less the clean slab's, of -0.02 eV.", "It had the program's warning on its electronic state: unconfirmed state.", "In DFT 2 of its 4 starts didn't stay whole, and the lowest of those became Ti(N(CH3)2)3* + CH3NCH2*, so this minimum may be a high and short-lived one, whose energy is no guide to how strongly the face binds it."]}, "run_times": ["a search for a fragment's poses with the learned potential PET-MAD (126 atoms): 2,364 s on 16 vCPUs (Intel Xeon).", "relaxations with a learned potential, and not DFT (126 atoms): 39 s on one shared H100.", "rev-vdW-DF2 relaxation of a slab, 5 runs (90 to 126 atoms): 550 to 2,014 s each on 16 vCPUs (AMD EPYC, Intel Xeon).", "rev-vdW-DF2 single point on a slab, with a search for lower electronic states, 5 runs (90 to 126 atoms): 37 to 2,031 s each on 16 vCPUs (AMD EPYC, Intel Xeon).", "r²SCAN+rVV10 single point on a slab, with a search for lower electronic states, 2 runs (90 to 126 atoms): 142 to 232 s each on 16 vCPUs (AMD EPYC).", "optB88-vdW single point on a slab, with a search for lower electronic states, 2 runs (90 to 126 atoms): 834 to 4,845 s each on 16 vCPUs (AMD EPYC, Intel Xeon).", "RPBE single point on a slab, with a search for lower electronic states, 2 runs (90 to 126 atoms): 937 to 3,196 s each on 16 vCPUs (AMD EPYC, Intel Xeon).", "rev-vdW-DF2 force constants of an adsorbate by finite differences in the DFT code, 6 runs (126 atoms): 1,368 to 6,057 s each on 16 vCPUs (AMD EPYC, Intel Xeon)."]}